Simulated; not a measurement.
{"material": "Fm-3m LaBi(100) on P4/mmm FePt(101)", "family": "joints between two conductors", "design": {"substrate": "FePt", "film": "LaBi", "fit": 1}, "method": "One abrupt interface between two stoichiometric slabs in vacuum, at 0 K, with the film strained to the substrate. Indices are on the axes of each space group's standard setting. Each crystal was relaxed beforehand in r²SCAN+rVV10 in VASP. The learned potential PET-MAD ranked its faces and endings, and with D3 chose the arrangement, and but for magnetic metals and some other magnets set the film's thinning and inner displacements and each slab's far face, which DFT holds as they are. r²SCAN+rVV10 in our DFT code (PAW, 480 eV, dipole correction) relaxed up to 6 Å on each side of the interface, and the same atoms of each slab alone, for up to three pairs of endings. The values are those of the pair with the highest work of separation less the cost of its two cuts, which is the potential's less what the bare slabs gain in DFT.", "check_against_measurements": {"summary": "The works were compared with published values for 30 pairs. The 6 pairs of solid elements, whose values rest on estimated surface energies, were 0.27 J/m² off (root mean square), but the 24 of a metal on a carbide, nitride or boride, mostly measured as liquid drops and then raised by 28% (the median by which the solid metals' calculated surface energies exceed their liquids' measured surface tensions), were 1.3 J/m² too high on average, and their differences hardly beat predicting none (1.15 against 1.26 J/m²). The work functions of 41 faces, nearly all of elements, were 0.31 eV off, and 0.11 eV too low on average. Works between other compounds, and the distance, are unchecked. About a fifth of the library was added after this comparison: most of its magnets, ordered alloys and semimetals, every crystal of over 24 atoms, and those with Pr, Nd or a noble gas.", "properties": {"work of separation": {"bar": "missed, with an error in a change of 1.18 J/m², against a bar of 0.45 and 1.44 for predicting no change", "least_change_taken_as_resolved": "1.45 J/m²"}, "contact potential": {"bar": "missed, with an error in a change of 0.41 eV, against a bar of 0.30 and 0.82 for predicting no change", "least_change_taken_as_resolved": "0.45 eV"}}}, "warnings": ["Nothing tests how far the two crystals would react in time, or whether this interface could be grown. Other faces, endings or oxygen contents can give very different values."], "caution": "Some of these results are doubtful; see the notes after them.", "substrate": {"formula": "FePt", "space_group": "P4/mmm", "lattice_lengths_A": [2.727, 2.727, 3.709], "face": "(101)", "cells_in_the_ending": 1, "outer_planes_before_relaxing": "FePt, FePt at 2.2 Å", "on_the_relaxed_bare_face": "each element's outermost atom lies at a depth of 0.0 Å for Fe and 0.3 Å for Pt", "bare_work_function_eV": 4.79}, "film": {"formula": "LaBi", "space_group": "Fm-3m", "lattice_lengths_A": [6.63, 6.63, 6.63], "face": "(100)", "cells_in_the_ending": 1, "outer_planes_before_relaxing": "LaBi, LaBi at 3.3 Å", "on_the_relaxed_bare_face": "each element's outermost atom lies at a depth of 0.0 Å for Bi and 0.2 Å for La", "note": "The lattice lengths are the unstrained crystal's, and the bare levels the strained film's.", "bare_work_function_eV": 3.78}, "fit": "3 cells of LaBi(100) on 5 of FePt(101), with [011] along [10-1], in 62.8 Å² and 84 atoms; the film is strained by −1.8% and −3.0% in the plane and +0.5% along its normal", "values": {"work_of_separation_J_per_m2": 2.03, "shortest_distance_across_A": 2.73, "contact_potential_eV": -1.02}, "standard_errors": {"contact_potential_eV": 0.07}, "definitions": {"work_of_separation_J_per_m2": "The energy to part the interface into two relaxed slabs, with the film still strained.", "shortest_distance_across_A": "The shortest distance between an atom of the substrate and one of the film.", "contact_potential_eV": "The film's work function less the substrate's, on the bare faces that join.", "standard_errors": "Rough allowances for tied endings, a field in a slab, charge in r²SCAN's bands or a semimetal's gap on the k-mesh. They aren't statistical, and leave out the method's own error."}, "search": ["the learned potential PET-MAD, with D3's dispersion, relaxed 32 placings, and has a work of separation of 2.29 J/m² for this one", "FePt ends, before relaxing and in one cell of its face, in FePt, FePt at 2.2 Å", "LaBi ends, before relaxing and in one cell of its face, in LaBi, LaBi at 3.3 Å", "FePt's (101) is (111) on the fcc-like axes that are often used for it", "the potential has no spin, and was given Cr in place of Fe", "in the search, ferromagnetic FePt kept its bulk's structure throughout"], "other_endings": [], "bonding": "shortest distance across 2.73 Å (Bi–Fe, the film's atom first); contacts within 1.17 times their covalent radii and 0.7 Å of both atoms' shortest: Bi–Fe 8.0 per nm² at 2.73–3.02 Å, La–Pt 8.0 per nm² at 2.84–3.43 Å, La–Fe 6.4 per nm² at 3.45–3.47 Å", "structure": {"cell_A": [[0.0, 4.604, 0.0], [-13.636, 0.0, 0.0], [0.0, 0.0, 38.4]], "symbols": "Fe Pt Fe Pt Fe Pt Fe Pt Fe Pt Fe Pt Fe Pt Fe Pt Fe Pt Fe Pt Fe Pt Fe Pt Fe Pt Fe Pt Fe Pt Fe Pt Fe Pt Fe Pt Fe Pt Fe Pt Fe Pt Fe Pt Fe Pt Fe Pt Fe Pt Fe Pt Fe Pt Fe Pt Fe Pt Fe Pt La Bi La Bi La Bi La Bi La Bi La Bi La Bi La Bi La Bi La Bi La Bi La Bi", "substrate_atoms": 60, "positions_from_the_learned_potential_A": [[-10.91, 1.13, 7.37], [-9.55, 3.43, 7.37], [-10.91, 2.75, 9.57], [-9.55, 0.44, 9.57], [-10.91, 4.36, 11.77], [-9.55, 2.06, 11.77], [-10.91, 1.37, 13.96], [-9.55, 3.67, 13.96], [-10.91, 2.99, 16.16], [-9.55, 0.69, 16.16], [-10.91, 0.0, 18.36], [-9.55, 2.3, 18.36], [-8.18, 1.13, 7.37], [-6.82, 3.43, 7.37], [-8.18, 2.75, 9.57], [-6.82, 0.44, 9.57], [-8.18, 4.36, 11.77], [-6.82, 2.06, 11.77], [-8.18, 1.37, 13.96], [-6.82, 3.67, 13.96], [-8.18, 2.99, 16.16], [-6.82, 0.69, 16.16], [-8.18, 0.0, 18.36], [-6.82, 2.3, 18.36], [-5.45, 1.13, 7.37], [-4.09, 3.43, 7.37], [-5.45, 2.75, 9.57], [-4.09, 0.44, 9.57], [-5.45, 4.36, 11.77], [-4.09, 2.06, 11.77], [-5.45, 1.37, 13.96], [-4.09, 3.67, 13.96], [-5.45, 2.99, 16.16], [-4.09, 0.69, 16.16], [-5.45, 0.0, 18.36], [-4.09, 2.3, 18.36], [-2.73, 1.13, 7.37], [-1.36, 3.43, 7.37], [-2.73, 2.75, 9.57], [-1.36, 0.44, 9.57], [-2.73, 4.36, 11.77], [-1.36, 2.06, 11.77], [-2.73, 1.37, 13.96], [-1.36, 3.67, 13.96], [-2.73, 2.99, 16.16], [-1.36, 0.69, 16.16], [-2.73, 0.0, 18.36], [-1.36, 2.3, 18.36], [0.0, 1.13, 7.37], [-12.27, 3.43, 7.37], [0.0, 2.75, 9.57], [-12.27, 0.44, 9.57], [0.0, 4.36, 11.77], [-12.27, 2.06, 11.77], [0.0, 1.37, 13.96], [-12.27, 3.67, 13.96], [0.0, 2.99, 16.16], [-12.27, 0.69, 16.16], [0.0, 0.0, 18.36], [-12.27, 2.3, 18.36], [-1.77, 0.19, 30.9], [-4.04, 2.49, 31.03], [-4.04, 2.49, 27.71], [-1.77, 0.18, 27.68], [-1.78, 0.2, 24.41], [-4.05, 2.5, 24.34], [-4.06, 2.48, 21.05], [-1.7, 0.2, 20.9], [-10.86, 0.19, 30.9], [-13.14, 2.49, 31.03], [-13.13, 2.49, 27.71], [-10.86, 0.18, 27.68], [-10.87, 0.2, 24.4], [-13.16, 2.5, 24.38], [-13.08, 2.49, 21.07], [-10.88, 0.19, 21.14], [-6.32, 0.19, 30.9], [-8.59, 2.49, 31.03], [-8.59, 2.49, 27.71], [-6.32, 0.18, 27.68], [-6.33, 0.2, 24.4], [-8.59, 2.5, 24.38], [-8.67, 2.49, 21.07], [-6.43, 0.2, 20.92]], "relaxed_positions_A": [[-10.91, 1.13, 7.37], [-9.55, 3.43, 7.37], [-10.91, 2.75, 9.57], [-9.55, 0.44, 9.57], [-10.91, 4.36, 11.77], [-9.55, 2.06, 11.77], [-10.91, 1.34, 14.03], [-9.55, 3.67, 13.95], [-10.91, 2.84, 16.01], [-9.55, 0.56, 16.32], [-10.91, 0.49, 18.57], [-9.54, 2.79, 18.23], [-8.18, 1.13, 7.37], [-6.82, 3.43, 7.37], [-8.18, 2.75, 9.57], [-6.82, 0.44, 9.57], [-8.18, 4.36, 11.77], [-6.82, 2.06, 11.77], [-8.19, 1.34, 14.01], [-6.82, 3.67, 13.93], [-8.19, 2.84, 16.01], [-6.82, 0.57, 16.25], [-8.04, 0.48, 18.56], [-6.81, 2.79, 18.19], [-5.45, 1.13, 7.37], [-4.09, 3.43, 7.37], [-5.45, 2.75, 9.57], [-4.09, 0.44, 9.57], [-5.45, 4.36, 11.77], [-4.09, 2.06, 11.77], [-5.45, 1.34, 14.0], [-4.09, 3.67, 13.93], [-5.46, 2.84, 15.97], [-4.09, 0.56, 16.27], [-5.5, 0.48, 18.51], [-4.09, 2.79, 18.17], [-2.73, 1.13, 7.37], [-1.36, 3.43, 7.37], [-2.73, 2.75, 9.57], [-1.36, 0.44, 9.57], [-2.73, 4.36, 11.77], [-1.36, 2.06, 11.77], [-2.73, 1.34, 14.0], [-1.36, 3.67, 13.93], [-2.72, 2.84, 15.98], [-1.36, 0.57, 16.25], [-2.68, 0.48, 18.51], [-1.37, 2.79, 18.19], [0.0, 1.13, 7.37], [-12.27, 3.43, 7.37], [0.0, 2.75, 9.57], [-12.27, 0.44, 9.57], [0.0, 4.36, 11.77], [-12.27, 2.06, 11.77], [0.01, 1.34, 14.01], [-12.27, 3.67, 13.95], [0.01, 2.84, 16.01], [-12.27, 0.57, 16.31], [-0.14, 0.48, 18.56], [-12.28, 2.79, 18.23], [-1.82, 0.46, 30.98], [-4.09, 2.76, 31.11], [-4.09, 2.76, 27.79], [-1.82, 0.45, 27.76], [-1.81, 0.46, 24.45], [-4.09, 2.77, 24.4], [-4.09, 2.79, 21.01], [-1.76, 0.49, 21.11], [-10.91, 0.46, 30.98], [-13.18, 2.76, 31.11], [-13.18, 2.76, 27.79], [-10.91, 0.45, 27.76], [-10.91, 0.46, 24.5], [-13.18, 2.77, 24.45], [-13.12, 2.79, 21.06], [-10.91, 0.49, 21.3], [-6.36, 0.46, 30.98], [-8.63, 2.76, 31.11], [-8.63, 2.76, 27.79], [-6.36, 0.45, 27.76], [-6.37, 0.46, 24.45], [-8.63, 2.77, 24.45], [-8.69, 2.79, 21.06], [-6.42, 0.49, 21.11]], "largest_force_eV_per_A": 0.045}, "notes_on_the_results": {"warnings": ["LaBi has few states at its Fermi level, which its faces, strain or doping can therefore move, and it's calculated without spin–orbit coupling. On this k-mesh its slab shows a gap of 0.14 eV, within which that level is unsure, and the standard errors allow half of it."]}, "run_times": ["structure search with the learned potential PET-MAD and D3 (84 atoms): 81 s on 16 vCPUs (AMD EPYC).", "r²SCAN+rVV10 relaxation of a slab in our DFT code, 4 runs (24 to 84 atoms): 275 to 3,680 s each on 16 vCPUs (AMD EPYC, Intel Xeon).", "r²SCAN+rVV10 single point of a slab in our DFT code (84 atoms): 383 s on 60 vCPUs (AMD EPYC).", "r²SCAN+rVV10 single point of a slab in our DFT code, 2 runs (24 to 60 atoms): 99 to 457 s each on 16 vCPUs (Intel Xeon)."]}